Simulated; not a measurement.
{"formula": "Ba2Pd6As3", "space_group": "P-62m", "property": "orbital make-up of the electronic states", "method": {"name": "r²SCAN, with Löwdin's projections of the states", "program": "our DFT code", "known_error": "In our tests on 61 crystals, our DFT code and VASP agreed within 0.05 eV on a centre and 1 point on a share nine times in ten, but another choice of orbitals often changes a share by 10 to 60% of itself, and typically moves a centre by 0.1 eV, or by 0.3 for an early metal's d and 0.7 for a metal's p."}, "notes": ["Our DFT code projects the states on free atoms' orbitals, made orthogonal by Löwdin's method, and our own script averages over energy, so counts and shares are approximate.", "A shell's centre is the mean energy of the middle 80% of its filled states, over all its element's atoms, and its marks are the means around their 10% and 90% points. Its count includes its share of the bonds, so a formally empty shell has one too.", "Energies are from the Fermi level, and states are counted down to −12 eV, or −17 for Ba 5p, As 4s and As 4p. A shell may have gaps between its marks, so its centre is a mean and needn't be a level. Weight in a distant band can pull a mark far out, and the centre too.", "Densities of states are of both spins, and are converged to about 5%, except beside narrow peaks and in dips. Those at the Fermi level are averaged over about 0.1 eV, so beside a steep edge they take in its tail.", "The rest of the states lies in shells that aren't named, such as most elements' outer s, or in no orbital, as between the atoms. Most metals' empty p shells aren't projected on, so their neighbours' counts and shares take in part of that weight.", "The empty d shell of Ba is projected on for the shares, and not for the counts.", "The d shell of Ba is wide enough to take in part of the neighbours' states, so its weight at the Fermi level can be too high.", "These states are calculated without spin–orbit coupling, which would split Ba 5p."], "values": {"filled_shells": {"Ba 5p": {"electrons_per_atom": 6.0, "centre_eV": -13.14, "lower_mark_eV": -13.6, "upper_mark_eV": -11.2}, "Pd 4d": {"electrons_per_atom": 9.4, "centre_eV": -2.78, "lower_mark_eV": -4.5, "upper_mark_eV": -1.2}, "As 4s": {"electrons_per_atom": 1.7, "centre_eV": -11.26, "lower_mark_eV": -12.9, "upper_mark_eV": -6.2}, "As 4p": {"electrons_per_atom": 3.9, "centre_eV": -3.46, "lower_mark_eV": -5.1, "upper_mark_eV": -0.7}}, "states_at_the_fermi_level_per_eV_per_atom": 0.24, "mean_states_per_eV_per_atom_in_ranges_from_the_fermi_level": {"−1.5 to 0 eV": 0.75, "−0.3 to 0 eV": 0.29, "0 to 0.3 eV": 0.33, "0 to 1.5 eV": 0.38}, "shares_at_the_fermi_level_percent": {"Pd 4d": 44, "As 4p": 30, "Ba 5d": 12, "As 4s": 2, "the rest": 12}, "states_at_the_fermi_level_per_eV_per_atom_of_its_element": {"Ba 5d": 0.16, "Pd 4d": 0.19, "As 4s": 0.018, "As 4p": 0.26}}, "structure": {"cell": {"a": 7.658, "c": 4.494}, "sites": [["Ba", "2c", "1/3", "2/3", 0], ["Pd", "3f", 0.2034, 0, 0], ["Pd", "3g", 0.7121, 0, 0.5], ["As", "3g", 0.3544, 0, 0.5]], "relaxed_in": "r²SCAN", "starting_structure": "a calculated one from the Alexandria database"}, "ground_state": {"method": "r²SCAN", "program": "our DFT code", "energy_above_hull_meV_per_atom": 52, "magnetic_order": "none"}, "notes_on_the_results": {"notes": ["Within 1.5 eV of the Fermi level the density of states, per eV and atom and averaged over about 0.1 eV, is highest (1.26) at −1.15 eV. Within 1.5 eV of the Fermi level it is lowest (0.13) at +1.25 eV."]}, "run_times": {"this_property": ["Our DFT code, r²SCAN single point with density of states, 2 runs (11 atoms, 288 k-points, 1,500-point k-mesh for the density of states): 35 to 41 s each on 16 vCPUs (AMD EPYC).", "Of these, the runs added for the analysis of the shells (methods run: r²SCAN) used 9.3 vCPU-minutes.", "Of these, the runs added for the analysis of the Fermi level (methods run: r²SCAN) used 11 vCPU-minutes.", "A calculation may also rest on runs that weren't added for it."]}}